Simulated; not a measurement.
{"step": "CH2NH2* → CH2* + NH2*", "face": "θ-CuAl₂(101)", "about": "Part of a network of reactions for the thermal atomic layer deposition of CuAl2 on itself. The slab was cut from the crystal at rev-vdW-DF2's lattice (a = 6.044, c = 4.870 Å), and is 6.3 Å thick, with its lowest 42% of atoms held and Al and Cu outermost. In rev-vdW-DF2 its surface energy is 20% above that of the lowest face that was tried, (001), at chemical potentials midway between those of the film's equilibria with its two neighbouring solids. In rev-vdW-DF2's tests of this slab with Cl, CO and an adatom, a finer k-mesh than the energies' moved an energy of adsorption by up to 0.03 eV (2.5%), a wider cell (where the site was the same) by 0.01 eV (1.1%), and more held layers by 0.11 eV (10.4%), where the percentages are of those energies' mean size. By rev-vdW-DF2's static energies this ending would take up more Al even at the film's Al-poor limit, so a lone fragment here binds to a face that would probably be partly covered. The film is taken to be this form of the crystal, though it may grow in another, or be amorphous.", "method": "Plane-wave PAW DFT in our DFT code. rev-vdW-DF2 made the structures and vibrations, from starts that learned potentials proposed, and r²SCAN+rVV10, optB88-vdW and RPBE are single points on those structures. optB88-vdW is close kin to rev-vdW-DF2, so their agreement shows little, and RPBE has no dispersion, so it binds large fragments too weakly. A star marks what is adsorbed. Each fragment is alone in its cell on a clean face, where a film that grows is crowded and rough. Energies are electronic, with no zero-point energy unless they say so. The slab is Al48Cu24, with its lowest 30 atoms held, in a cell of 1.41 nm² by 22.5 Å, with a dipole correction. Its k-mesh is 2×2 shifted for structures and 3×3 shifted for energies, which are extrapolated from a Gaussian smearing of 0.2 eV. Each energy had a search for lower electronic states. rev-vdW-DF2's also tested for a magnet, and the other methods have spin only where it found one. Wavenumbers are with the slab held still, so by the reduced mass the stretch of a bond to one of its atoms is too low, by up to about half where that atom is much the lighter. Reactants and products are each at their lowest found, and apart, from runs that aren't among those timed here. Atoms count as bonded within 1.22 times the sum of their covalent radii plus 0.1 Å, and hollows of different stacking aren't told apart.", "search": "The learned potential PET-MAD began 18 scans and 40 guesses with the bonds half made, and refined the lowest, which it also tried at 24 other places. Another learned potential climbed from 32 copies of the lowest tops. DFT tried 4 of the lowest paths, and a lower one may exist. Moves between sites and conformers are taken to be faster than the step. One calculator jumped between all these structures, which is the likely cause of any warning on its trajectory's energy.", "known_errors": ["Against 15 barriers of small molecules on Ru, Rh, Ir and NiAl, derived from measurements (three are those of functionals that match molecular beams, one of them RPBE), the mean absolute error was 0.41 eV (46% of the mean size) in rev-vdW-DF2, 0.50 (55%) in r²SCAN+rVV10, 0.35 (39%) in optB88-vdW and 0.16 (18%) in RPBE. On average rev-vdW-DF2 put the 7 from the gas 0.56 eV (77%) too low, the 5 splittings on the surface 0.29 eV (31%) too low and the 3 recombinations 0.28 eV (22%) too high. In rev-vdW-DF2, 29 differences between them of over 0.2 eV (0.87 on average) were 58% off, and 86% had the right sign. So rev-vdW-DF2 missed our pass mark (0.2 eV and 25%, with differences under 50% off and 85% right in sign). RPBE met it. Trends between faces are barely tested. No measured case had a halogen, a precursor or a large ligand, or was on Mo or a silicide.", "A random 162 steps were searched again on PET-MAD alone, about three times as hard and from another seed. In rev-vdW-DF2 its top was over 0.1 eV lower (about 14% of a typical barrier) in 24, and that much higher in 11. Only 10 of the lower ones were converged saddles that lead to the products, and those were at most 0.5 eV lower.", "As a test of the program alone, VASP made r²SCAN+rVV10 single points on the same structures for 1099 steps of smaller fragments without spin. Its barriers differed from our DFT code's by a mean 0.004 eV (0.6% of their mean size), and by at most 0.03."], "outcome": "The top is a saddle that was converged on DFT's forces, with a negative curvature along its mode. DFT relaxations from its two sides gave the structures before and after it. Those could stop at 0.05 eV/Å, so either may be a shelf and no true minimum.", "top_above_the_reactants_eV": {"rev-vdW-DF2": 1.31, "r²SCAN+rVV10": 1.34, "optB88-vdW": 1.31, "RPBE": 1.26, "range": "0.08 eV, 6% of their mean size (0.03 eV without RPBE)"}, "reaction_energy_eV": {"rev-vdW-DF2": -0.41, "r²SCAN+rVV10": -0.61, "optB88-vdW": -0.42, "RPBE": -0.42, "range": "0.20 eV, 43% of their mean size (0.20 eV without RPBE)", "signs": "agree"}, "rates": {"about": "By transition-state theory, at kT/h over the highest in free energy of the top and the two sides, with no tunnelling, diffusion or count of equivalent paths. Where two fragments meet, a constant is per site, and is to be multiplied by both coverages. The adsorbate's atoms vibrate harmonically on a rigid slab, with imaginary modes and those under 50 cm⁻¹ raised to that, which understates the entropy of what is loosely bound.", "°C": [200, 300, 400], "forward": {"rev-vdW-DF2_zero_point_change_to_the_top_eV": -0.17, "rev-vdW-DF2_prefactor_over_the_top_at_300_°C_per_s": "3.2e+13", "log10_rate_constant_per_s": {"rev-vdW-DF2": [1.2, 3.4, 5.1], "r²SCAN+rVV10": [0.9, 3.2, 4.9], "optB88-vdW": [1.2, 3.5, 5.1], "RPBE": [1.7, 3.9, 5.5], "range": [0.8, 0.7, 0.6], "range_without_RPBE": [0.3, 0.3, 0.2]}}, "backward": {"rev-vdW-DF2_zero_point_change_to_the_top_eV": -0.04, "rev-vdW-DF2_prefactor_over_the_top_at_300_°C_per_s": "2.7e+13", "log10_rate_constant_per_s": {"rev-vdW-DF2": [-4.6, -1.4, 0.9], "r²SCAN+rVV10": [-6.9, -3.3, -0.8], "optB88-vdW": [-4.7, -1.4, 0.8], "RPBE": [-4.1, -1.0, 1.2], "range": [2.8, 2.3, 2.0], "range_without_RPBE": [2.3, 1.9, 1.7]}}}, "in_rev-vdW-DF2": {"apart": {"CH2NH2*": "C to 1 Al; N to 1 Al", "CH2*": "C to 2 Al and 1 Cu", "NH2*": "N to 1 Al and 1 Cu"}, "along_the_path": {"before": {"eV_against_the_top_on_the_structures_mesh": -1.15, "parting_C1–N4_Å": 1.52, "bonded": "C to 1 Cu; N to 1 Al"}, "top": {"eV_against_the_top_on_the_structures_mesh": 0.0, "parting_C1–N4_Å": 2.32, "bonded": "C to 1 Al and 1 Cu; N to 1 Al"}, "after": {"eV_against_the_top_on_the_structures_mesh": -1.38, "parting_C1–N4_Å": 3.29, "bonded": "C to 1 Al and 1 Cu; N to 2 Al"}}, "at_the_top": {"bonds_to_the_slab_Å": {"C1–Cu(s)": [1.96], "C1–Al(s)": [2.17], "N4–Al(s)": [1.85]}, "own_bonds_Å": {"C1–H2": 1.1, "C1–H3": 1.1, "N4–H5": 1.02, "N4–H6": 1.02}, "bader_charge_e": -1.04, "bader_charges_e": {"C1": -0.57, "H2": 0.03, "H3": 0.04, "N4": -1.28, "H5": 0.37, "H6": 0.37}, "work_function_eV": {"clean": 4.6, "with_it": 4.22}, "d_band_centre_of_the_bonded_atoms_when_clean_eV": -3.3, "largest_move_of_a_slab_atom_Å": 0.17, "wavenumbers_cm-1": "258i 77 111 219 407 450 489 520 550 576 670 840 1322 1486 2958 3057 3377 3491", "structure_Å": "C1 0.00 0.00 1.41; H2 -0.98 -0.28 1.83; H3 0.77 -0.05 2.19; N4 0.10 2.30 1.69; H5 1.06 2.43 2.03; H6 -0.56 2.60 2.41; Cu(s) 0.80 -0.61 -0.27; Al(s) -0.43 1.63 0.05"}}, "run_times": ["a search for a fragment's poses with the learned potential PET-MAD (78 atoms): 217 s on 16 vCPUs (Intel Xeon).", "a search for a step's saddles with the learned potential PET-MAD (78 atoms): 623 s on 16 vCPUs (AMD EPYC).", "rev-vdW-DF2 search for a saddle and its ends in our DFT code, with the learned potential PET-MAD choosing the steps, 2 runs (78 atoms): 497 to 1,611 s each on 16 vCPUs (AMD EPYC, Intel Xeon).", "rev-vdW-DF2 relaxation of a slab in our DFT code (72 atoms): 53 s on 16 vCPUs (Intel Xeon).", "rev-vdW-DF2 single point on a slab in our DFT code, with a search for lower electronic states, 3 runs (72 to 78 atoms): 18 to 327 s each on 16 vCPUs (AMD EPYC, Intel Xeon).", "r²SCAN+rVV10 single point on a slab in our DFT code, with a search for lower electronic states, 2 runs (72 to 78 atoms): 152 to 371 s each on 16 vCPUs (AMD EPYC, Intel Xeon).", "optB88-vdW single point on a slab in our DFT code, with a search for lower electronic states, 2 runs (72 to 78 atoms): 28 to 33 s each on 16 vCPUs (AMD EPYC).", "RPBE single point on a slab in our DFT code, with a search for lower electronic states, 2 runs (72 to 78 atoms): 21 to 32 s each on 16 vCPUs (AMD EPYC).", "searches for saddles and their ends with a learned potential, and not DFT (78 atoms): 14 s on one shared H100.", "rev-vdW-DF2 force constants of an adsorbate by finite differences in our DFT code (78 atoms): 441 s on 16 vCPUs (AMD EPYC)."]}